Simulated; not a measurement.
{"formula": "V2Cu3Sb4", "space_group": "P6_3/mmc", "property": "Bader charges", "method": {"name": "r²SCAN, with Bader's analysis of the density", "program": "our DFT code", "known_error": "In our tests on over 100 crystals, our DFT code's and VASP's mean charges of an element differed by 0.01 e in the median, and by about 0.3 e at most, in perchlorates, where our DFT code's match a calculation with all the electrons."}, "notes": ["Sites are numbered by element in the order of the structure's list, and are given only where an element's atoms differ by 0.05 e or more.", "A Bader charge is not an oxidation state: in a salt it's usually smaller, and in an alloy it also counts how the atoms share the space.", "Our own script averages the atoms' charges, and gives any maximum of the density on a bond between two like atoms of a non-metal or metalloid to those atoms.", "Electrons between the atoms, as in an electride, count as an atom's unless the density has a maximum there.", "The values leave out spin–orbit coupling.", "The remaining notes are on the crystal's structure and ground state.", "r²SCAN can give a metal moments that are too large, or that the real one lacks, and can choose the wrong order."], "values": {"mean_charges_e": {"V": 0.85, "Cu": -0.03, "Sb": -0.4}, "charges_of_unlike_sites_e": {"V1": 0.77, "V2": 0.93, "Sb1": -0.3, "Sb2": -0.43}, "mean_basin_volumes_Å3": {"V": 11.1, "Cu": 14.1, "Sb": 25.8}}, "structure": {"cell": {"a": 8.548, "c": 5.295}, "sites": [["V", "2a", 0, 0, 0], ["V", "2c", "1/3", "2/3", 0.25], ["Cu", "6g", 0.5, 0, 0], ["Sb", "2d", "1/3", "2/3", 0.75], ["Sb", "6h", 0.1568, 0.3136, 0.25]], "relaxed_in": "r²SCAN", "starting_structure": "a calculated one from the Materials Project"}, "ground_state": {"method": "r²SCAN", "program": "our DFT code", "energy_above_hull_meV_per_atom": 37, "magnetic_order": "antiferromagnetic"}, "run_times": {"this_property": ["Our DFT code, r²SCAN single point with Bader charges (18 atoms, 360 k-points, spin-polarised): 2.4 min on 16 vCPUs (AMD EPYC)."]}}